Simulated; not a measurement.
{"formula": "Ba2FeScO5", "space_group": "P2_1/m", "property": "Bader charges", "method": {"name": "r²SCAN+U (U = 2.5 eV on Fe), with Bader's analysis of the density", "program": "our DFT code", "known_error": "In our tests on over 100 crystals, our DFT code's and VASP's mean charges of an element differed by 0.01 e in the median, and by about 0.3 e at most, in perchlorates, where our DFT code's match a calculation with all the electrons."}, "notes": ["A Bader charge is not an oxidation state: in a salt it's usually smaller, and in an alloy it also counts how the atoms share the space.", "Our own script averages the atoms' charges, and gives any maximum of the density on a bond between two like atoms of a non-metal or metalloid to those atoms.", "The remaining notes are on the crystal's structure and ground state.", "In our tests on oxides, the gap in r²SCAN with a U missed measured ones by 0.5 eV on average, and was about as often too wide as too narrow.", "r²SCAN+U can choose the wrong magnetic order, or give one to a crystal that really has none."], "structure": {"cell": {"a": 7.171, "b": 5.888, "c": 7.311, "beta": 115.43}, "sites": [["Ba", "2e", 0.1383, 0.25, 0.3659], ["Ba", "2e", 0.6263, 0.25, 0.8837], ["Fe", "2e", 0.6673, 0.25, 0.3403], ["Sc", "2e", 0.1079, 0.25, 0.8786], ["O", "2a", 0, 0, 0], ["O", "2e", 0.384, 0.25, 0.1695], ["O", "2e", 0.791, 0.25, 0.6225], ["O", "4f", 0.2297, 0.004, 0.7445]], "relaxed_in": "r²SCAN+U (U = 2.5 eV on Fe)", "starting_structure": "a guess, made by putting other elements into another crystal's structure, and relaxing or resizing it with learned potentials"}, "values": {"mean_charges_e": {"Ba": 1.55, "Fe": 1.7, "Sc": 2.08, "O": -1.38}, "mean_basin_volumes_Å3": {"Ba": 23.6, "Fe": 10.1, "Sc": 8.4, "O": 14.8}}, "ground_state": {"method": "r²SCAN+U", "program": "our DFT code", "energy_above_hull_meV_per_atom": 0, "magnetic_order": "antiferromagnetic"}, "run_times": {"this_property": ["Our DFT code, r²SCAN+U single point with Bader charges (36 atoms, 90 k-points, spin-polarised): 80 s on 16 vCPUs (AMD EPYC)."]}}